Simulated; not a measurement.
{"formula": "V2Pd3Pt4", "space_group": "C2/m", "property": "Bader charges", "method": {"name": "r²SCAN, with Bader's analysis of the density", "program": "our DFT code", "known_error": "In our tests on over 100 crystals, our DFT code's and VASP's mean charges of an element differed by 0.01 e in the median, and by about 0.3 e at most, in perchlorates, where our DFT code's match a calculation with all the electrons."}, "notes": ["A Bader charge is not an oxidation state: in a salt it's usually smaller, and in an alloy it also counts how the atoms share the space.", "Our own script averages the atoms' charges, and gives any maximum of the density on a bond between two like atoms of a non-metal or metalloid to those atoms.", "Electrons between the atoms, as in an electride, count as an atom's unless the density has a maximum there.", "The values leave out spin–orbit coupling.", "The remaining notes are on the crystal's structure and ground state.", "r²SCAN can give a metal moments that are too large, or that the real one lacks, and can choose the wrong order."], "structure": {"cell": {"a": 8.723, "b": 3.878, "c": 8.213, "beta": 108.51}, "sites": [["V", "4i", 0.3318, 0, 0.7759], ["Pd", "2a", 0, 0, 0], ["Pd", "4i", 0.3309, 0, 0.4454], ["Pt", "4i", -0.0006, 0, 0.3285], ["Pt", "4i", 0.3322, 0, 0.109]], "relaxed_in": "r²SCAN", "starting_structure": "a calculated one from the Alexandria database"}, "values": {"mean_charges_e": {"V": 1.38, "Pd": -0.2, "Pt": -0.54}, "mean_basin_volumes_Å3": {"V": 9.4, "Pd": 14.7, "Pt": 17.2}}, "ground_state": {"method": "r²SCAN", "program": "our DFT code", "energy_above_hull_meV_per_atom": 13, "magnetic_order": "antiferromagnetic"}, "run_times": {"this_property": ["Our DFT code, r²SCAN single point with Bader charges (18 atoms, 378 k-points, spin-polarised): 4.0 min on 16 vCPUs (AMD EPYC)."]}}